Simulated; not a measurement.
{"title": "On bare NiO(100), one Ni atom takes 1 acac", "sort": "removal by an acid", "process": "A model of a step in thermal atomic layer etching. Materials and reagents are varied systematically, so this pair needn't be a known or workable etch.", "surface": "bare NiO(100). The reacting atom is one of the top Ni atoms, chosen for its low coordination. It starts with 5 O as neighbours.", "notation": "Each energy is that of its equation's right side less the left, so it's negative where energy is released. What isn't in square brackets is a gas. acac is acetylacetonate.", "series": [{"series": "On oxides, a metal atom takes 1 acac", "what_changes": "the surface", "here": "bare NiO(100)"}, {"series": "On the (100) face of a rock-salt oxide, a metal atom takes 1 acac", "what_changes": "the compound", "here": "NiO"}, {"series": "On bare NiO(100), one Ni atom takes 1 of an anionic ligand", "what_changes": "the ligand", "here": "acac"}, {"series": "On bare NiO(100), one Ni atom takes one acac after another", "what_changes": "their number", "here": 1}], "method": {"slab": "The slab was cut from the crystal, at r²SCAN+rVV10's lattice, as a stoichiometric and nonpolar one whose ending the learned potential PET-MAD chose. Both its sides were relaxed in r²SCAN+rVV10 before its lowest atoms were held. Its ions start in high spin, in an antiferromagnetic order. The searches for lower electronic states keep that order, and no Hubbard U is used. For this record DFT relaxed all but the 64 held atoms of the slab's 160 (Ni₈₀O₈₀), in a periodic cell of 11.75 by 12.08 Å at 76° (1.38 nm²) that is 27.5 Å high.", "dft": "Plane-wave PAW DFT in our DFT code, with a cutoff of 570 eV (around which the plane waves fade out), the Γ point alone, Gaussian smearing of 0.02 eV and a dipole correction. Each gas is one molecule in a box, at the same cutoff. Structures were converged on r²SCAN+rVV10's own forces, to 0.03 eV/Å unless a doubt says otherwise, by our optimiser, in which a learned potential only chooses the next point. Each energy is then a single point with a search for lower electronic states, magnetic ones included. The values in HSE06-D3(BJ), rev-vdW-DF2, RPBE and ωB97M-V are such single points on r²SCAN+rVV10's structures, and not those methods' own minima or saddles. RPBE has no dispersion term, so can put a state that dispersion binds, as it does a large adsorbed molecule, far too high.", "search": "Each changed surface was searched with the potential PET-MAD-S 1.6, learned from r²SCAN without spin, with D3(BJ) added, in 432 relaxations from random starts, short hot dynamics, ligands placed anew, hops of anions and hops of protons. That potential was shown Mg in place of Ni, and Zn for the reacting atom. The lowest forms were then annealed and ranked again by a second learned potential, for further starts. Only forms in which every ligand is whole and bonded to the reacting atom, and no other metal atom has moved by over 1.6 Å, were counted. Those counts include a deeper search, from new starts and with more moves of anions, for the surface with 1 acac on its Ni atom and 1 H on its O atoms. More starts were then made from these states' forms and their relatives' (with other ligands, or more or fewer, on this slab or a like one), and most were first relaxed and ranked with a second learned potential. Such a start led DFT to the given form of [the surface with 1 acac on its Ni atom and 1 H on its O atoms]. This record's counts and times leave out that ranking, and the starts that weren't kept. Molecules' shapes and spins were searched with the learned potential OrbMol-v2. DFT relaxed the lowest one or few of each, and its own lowest is given. A lower form may exist."}, "known_errors": ["This sort missed our check against whether acetylacetone etches oxide powders continuously, a little or not at all, which tests only an order. Over 9 cases, the energy of an atom's whole removal from one flat face in r²SCAN+rVV10 put 7 of 20 like pairs (35%) in the measured order, where the mark was 75% and chance gives 50%. So these energies alone don't tell which oxides an acid etches. No other acid was tested. Split afterwards, 4 of 6 pairs of one valence were right, but only 3 of the other 14. The likely reason is that these energies lack the entropy of the gas that is used up, and so favour a metal that takes more ligands.", "A search with twice the effort and another seed led DFT to a form of one of the changed surfaces over 0.1 eV lower in 11 of 46 repeated cases (by up to 1.33 eV). Those repeats were made without any deeper search. On halides, slabs with 1.5 to 2.1 times the atoms changed 12 cases' energies by 0.076 eV on average (2.1% of their mean size), and by at most 0.22. VASP, on the same structures and where it found the same total moments, changed 26 cases' energies by 0.035 eV on average (1.3% of their mean size), and by at most 0.18. A finer k-mesh changed 24 cases' energies by 0.007 eV on average (0.2% of their mean size), and by at most 0.08.", "With two or more ligands on the atom, one search alone can miss a far lower form. ", "Molecules and crystals passed our check of the changes between like cases, against measured or tabulated enthalpies, which include the vibrations that these energies lack. r²SCAN+rVV10's mean errors, with their shares of the enthalpies' mean size, were 0.17 eV (5%) for 19 sublimations of halides, 0.10 eV (9%) for 13 gaseous dimers and adducts, 0.31 eV (33%) for 9 gas reactions that each exchange two to four F for Cl (half of it from InF₃ alone) and 0.33 eV (35%) for 4 reactions that form gaseous acetylacetonates. In the first two groups its values mostly lie above the enthalpies. On r²SCAN+rVV10's structures the four shares were 4, 8, 50 and 52% in HSE06-D3(BJ); 11, 10, 39 and 46% in rev-vdW-DF2; 43, 42, 41 and 53% in RPBE; 4, 5, 35 and 24% in ωB97M-V.", "Energies are electronic ones, extrapolated to no smearing, with no zero-point, thermal or entropy terms and no spin–orbit coupling. They hold for this slab and coverage, and the slab's size wasn't varied for this case.", "These are differences between minima. No barrier was calculated, nor any decomposition of the ligands, and each gas is the one written molecule, though some would condense or form larger ones."], "values": [{"quantity": "energy to take up the last ligand from its acid", "definition": "[the starting surface] + Hacac → [the surface with 1 acac on its Ni atom and 1 H on its O atoms]", "eV": {"r²SCAN+rVV10": -1.41, "HSE06-D3(BJ)": -1.23, "rev-vdW-DF2": -0.95, "ωB97M-V": -1.4}}], "notes": ["HSE06-D3(BJ)'s values are less sure, since the program warned of the starting surface and the surface with 1 acac on its Ni atom and 1 H on its O atoms (dispersion reference change).", "D3's coefficients for Ni switch near these structures, by a step of about 0.08 eV for each such atom, so HSE06-D3(BJ)'s values, and any that build on them, are less sure."], "states": {"about": "All of these are r²SCAN+rVV10's, unless a key names another method. An atom's number is its place in the cell, and a bonded neighbour is any atom within about 1.3 times the sum of the covalent radii. Atoms' moments are Hirshfeld's. A slab's gap and edges are those of the whole thin slab at its k-points, surface states and underside included, so they aren't the material's own. The dipole is the whole cell's, and is positive where its positive end is on top. Numbers differ from state to state. Positions are those of the reacting atom, its ligands and their bonded neighbours, or of the atoms around a vacancy, with the vacuum along +z.", "each": [{"state": "the starting surface", "formula": "Ni₈₀O₈₀", "bonded_neighbours_Å": {"Ni76": "O123 2.05, O131 2.07, O142 2.07, O139 2.08, O138 2.08"}, "bonds_that_tie_it_to_the_surface_Å": {"Ni76": [2.05, 2.07, 2.07, 2.08, 2.08]}, "bader_charges_e": {"Ni76": 1.24}, "moments_muB": {"cell": 0.0, "Ni76": -1.6, "sizes on the other Ni": "1.55 to 1.60"}, "gap_eV": {"r²SCAN+rVV10": 1.92, "HSE06-D3(BJ)": 3.71}, "band_edges_from_the_vacuum_eV": {"r²SCAN+rVV10": {"highest_filled": -4.81, "lowest_empty": -2.89}, "HSE06-D3(BJ)": {"highest_filled": -5.58, "lowest_empty": -1.87}}, "dipole_e_Å": 0.0, "positions_Å": "Ni76 4.41 7.27 14.25; O123 4.41 7.30 12.20; O131 2.94 5.81 14.26; O138 2.94 8.74 14.26; O139 5.88 8.74 14.26; O142 5.88 5.81 14.26"}, {"state": "the surface with 1 acac on its Ni atom and 1 H on its O atoms", "formula": "Ni₈₀C₅H₈O₈₂", "other_starts_relaxed_by_dft_lie_higher_by_eV": [0.04, 0.04, 0.23, 0.25], "bonded_neighbours_Å": {"Ni76": "O131 2.03, O138 2.10, O123 2.10, O142 2.10, O139 2.18, O162 2.18", "H161": "O139 1.00"}, "bonds_that_tie_it_to_the_surface_Å": {"Ni76": [2.03, 2.1, 2.1, 2.1, 2.18]}, "ligands'_bonds_to_metal_atoms_Å": ["acac: O162–Ni76 2.18, O168–Ni72 2.12"], "rise_from_its_starting_place_Å": 0.08, "bader_charges_e": {"Ni76": 1.28, "O162": -1.24, "O168": -1.24, "sum over the ligands": -0.7}, "moments_muB": {"cell": 0.0, "Ni76": -1.6, "sizes on the other Ni": "1.55 to 1.60"}, "gap_eV": {"r²SCAN+rVV10": 1.92, "HSE06-D3(BJ)": 3.75}, "band_edges_from_the_vacuum_eV": {"r²SCAN+rVV10": {"highest_filled": -4.71, "lowest_empty": -2.78}, "HSE06-D3(BJ)": {"highest_filled": -5.55, "lowest_empty": -1.8}}, "dipole_e_Å": 0.08, "positions_Å": "Ni72 7.38 10.26 14.37; Ni76 4.36 7.23 14.33; Ni78 7.42 7.22 14.37; O123 4.41 7.30 12.23; O131 2.92 5.80 14.26; O138 2.93 8.77 14.25; O139 5.86 8.81 14.32; O142 5.88 5.79 14.22; H161 5.71 8.72 15.31; O162 4.99 7.64 16.37; C163 5.97 6.94 16.73; C164 5.69 5.54 17.23; C165 7.33 7.37 16.72; C166 7.81 8.72 16.73; C167 9.23 8.93 17.20; O168 7.14 9.73 16.41; H169 5.59 5.57 18.32; H170 6.50 4.85 16.99; H171 4.75 5.19 16.81; H172 8.05 6.63 17.07; H173 9.89 8.11 16.93; H174 9.23 9.01 18.29; H175 9.61 9.87 16.80"}, {"state": "Hacac", "formula": "C₅H₈O₂", "bonded_neighbours_Å": {"H1": "O8 1.03"}, "bader_charges_e": {"H1": 0.65, "O8": -1.2}}]}, "run_times": ["r²SCAN+rVV10 relaxation in our DFT code, with the learned potential PET-MAD choosing the steps, 6 runs (160 to 175 atoms): 346 to 1,706 s each on 16 vCPUs (AMD EPYC, AMD EPYC 9755).", "r²SCAN+rVV10 single point in our DFT code, with a search for lower electronic states, 6 runs (160 to 175 atoms): 180 to 544 s each on 16 vCPUs (AMD EPYC, AMD EPYC 9755).", "search for low forms with the learned potential PET-MAD and D3(BJ), 4 runs (161 to 175 atoms): 1,898 to 3,890 s each on 16 vCPUs (AMD EPYC).", "search for low forms with the learned potential PET-MAD and D3(BJ) (160 atoms): 2,071 s on 32 vCPUs (AMD EPYC).", "rev-vdW-DF2 single point in our DFT code, with a search for lower electronic states, 2 runs (160 to 175 atoms): 80 to 272 s each on 16 vCPUs (AMD EPYC, AMD EPYC 9755).", "RPBE single point in our DFT code, with a search for lower electronic states, 2 runs (160 to 175 atoms): 66 to 227 s each on 16 vCPUs (AMD EPYC, AMD EPYC 9755).", "HSE06-D3(BJ) single point in our DFT code, with a search for lower electronic states (160 atoms): 31 s on one H200.", "ωB97M-V single point in our DFT code, with a search for lower electronic states (160 atoms): 80 s on one H200.", "anneals by molecular dynamics, and relaxations with a learned potential, and not DFT (175 atoms): 120 s on one shared H100.", "HSE06-D3(BJ) single point in our DFT code, with a search for lower electronic states (175 atoms): 36 s on one H100.", "ωB97M-V single point in our DFT code, with a search for lower electronic states (175 atoms): 115 s on one H100.", "search for a molecule's low forms with the learned potential OrbMol-v2 (15 atoms): 105 s on 8 vCPUs (AMD EPYC).", "r²SCAN+rVV10 relaxation of a molecule in our DFT code, with the learned potential OrbMol-v2 choosing the steps (15 atoms): 28 s on 16 vCPUs (AMD EPYC).", "r²SCAN+rVV10 single point of a molecule in our DFT code, with a search for lower electronic states (15 atoms): 48 s on 8 vCPUs (AMD EPYC).", "rev-vdW-DF2 single point of a molecule in our DFT code, with a search for lower electronic states (15 atoms): 30 s on 8 vCPUs (AMD EPYC).", "RPBE single point of a molecule in our DFT code, with a search for lower electronic states (15 atoms): 18 s on 8 vCPUs (AMD EPYC).", "HSE06-D3(BJ) single point of a molecule in our DFT code, with a search for lower electronic states (15 atoms): 13 s on one H200.", "ωB97M-V single point of a molecule in our DFT code, with a search for lower electronic states (15 atoms): 21 s on one H200."]}